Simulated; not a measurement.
{"material": "amorphous SiO₂/largely crystalline HfO₂ with an oxide layer of 50% Po and 50% Zr", "family": "dipole layers between amorphous silica and largely crystalline hafnia", "design": {"dopant": "Zr", "codopant": "Po", "share": 50}, "added_cations_1e14_per_cm2": {"Po": 3.63, "Zr": 3.63}, "method": "Learned potentials made this structure. NEP89 quenched the two films, and PET-MAD relaxed them, and then, with every mass set to 25 u, melted the middle of the stack at 5000 K, held it at 3200 K for 4.5 ps, cooled it to 1400 K in 9 ps and then to 100 K, and relaxed it. r²SCAN at 500 eV (PAW, Γ point, dipole correction) then relaxed it for up to 12 steps, towards 0.12 eV/Å. Atoms tagged 0 stayed where the potentials put them, and those tagged 2 moved as one body. The undoped stacks' and crystalline oxides' values were calculated beforehand in the DFT code, with the same PAW files. A threshold shift is the vacuum step of a blank, which is the same stack with a layer of HfO₂, less this stack's.", "check_against_measurements": "This method missed its check: for six elements, differences between mean shifts were 0.32 V off, where 0.25 was allowed and predicting no change gives 0.44. That supports a large change's direction, and not its size. The other quantities are unchecked. No measured shift was compared for Po. No measured shift was compared for Zr.", "limits": "There is no silicon channel, gate metal or fixed charge, and the layer was put at the interface by hand. The potentials have no explicit long-range electrostatics. PET-MAD's energies favour large dipoles more than r²SCAN's do, so it probably exaggerates differences between layers. The slab's free faces can set its gap. The melt's height is fixed by an assumed volume for each oxide, which the added thickness mostly repeats.", "note": "This is one small glass. Its step scatters from glass to glass by 0.6 to 1.2 V, depending on the layer, so only the mean of many is a prediction. A state's shares are as the DFT code divides it among the atoms, and another division would give other shares.", "zero_of_the_shifts": "The blank only adds HfO₂ to HfO₂, which should shift nothing, yet its vacuum step lies 0.26 ± 0.05 V from that of the stack with no layer, for an unknown cause. So the zero of these shifts is unsure by about that much, and those from the blank were mostly more negative than the measured ones.", "threshold_shift_of_all_cells_V": {"mean": -0.656, "standard_error": 0.065, "cells": 125, "mean_from_the_stack_with_no_layer": -0.385}, "r2SCAN": {"vacuum_step_hafnia_less_silica_eV": -0.733, "slab_gap_eV": 3.384, "highest_filled_state_shares": {"O": 0.95, "Si": 0.04, "Hf": 0.0, "Zr": 0.0, "Po": 0.01}, "lowest_empty_state_shares": {"O": 0.46, "Si": 0.02, "Hf": 0.02, "Zr": 0.08, "Po": 0.41}, "threshold_shift_V": -1.27, "largest_force_left_eV_per_angstrom": 0.313, "dopants": {"Po": {"effective_coordination_number": 3.93, "oxygen_bond_angstrom": 2.104, "share_of_its_oxygens_on_Si": 0.27, "share_of_its_oxygens_on_Hf": 0.53}, "Zr": {"effective_coordination_number": 5.77, "oxygen_bond_angstrom": 2.106, "share_of_its_oxygens_on_Si": 0.24, "share_of_its_oxygens_on_Hf": 0.62}}, "Si_O_Si_bridges": 43, "oxygens_on_one_Si": 10, "O_O_bonds": 0}, "structure_from_the_learned_potentials": {"cell_angstrom": [10.5, 10.5, 30.0], "elements": "O O Si O Si Si Si O O O O Si O O O O O O O Si O Si O Si O Si Si O O Si O Si O O O O O Si O O Si O Si Si O O Si O O O O Si Si O O O Si O Si O O O O O O O O Si O Si Si O Hf O O Hf O Hf O O Hf O Hf O O O O O Hf Hf O O Hf O O O O Hf O O Hf O O O O O O O Hf Hf O O O O Hf O Hf O Hf Hf O O Hf Hf Hf O O Hf O O Hf O Hf O O O O Hf O Hf O O O O O Zr Po Po O O O O O Zr O Po O O O O O Po O O O Zr O Zr", "tags": "011100011011011010010101011011011011110001000101111110110001100010011101221111111222212112211211212112111122122121222221122211212222211122112121111111111111111111111111", "positions_angstrom": [[1.367, 3.552, 9.202], [0.881, 4.908, 11.383], [6.996, 4.678, 9.626], [5.418, 2.686, 11.457], [2.68, 0.043, 7.407], [1.785, 3.06, 7.705], [7.221, 2.867, 6.09], [4.496, 10.064, 13.168], [8.823, 9.112, 11.099], [1.906, 1.447, 7.638], [5.195, 7.508, 13.14], [2.544, 2.272, 14.405], [5.672, 4.278, 8.794], [8.857, 5.639, 11.709], [2.211, 6.376, 14.439], [3.459, 10.0, 8.753], [3.949, 2.292, 13.541], [0.466, 3.497, 6.78], [2.461, 7.602, 8.732], [3.069, 5.013, 14.185], [6.526, 1.433, 5.689], [0.637, 6.545, 14.898], [8.234, 2.994, 7.442], [7.472, 9.901, 10.74], [9.153, 5.465, 6.713], [4.094, 3.231, 12.201], [8.491, 1.607, 15.038], [6.089, 9.77, 6.923], [7.166, 0.853, 14.418], [4.857, 8.844, 12.2], [8.081, 5.749, 9.031], [10.432, 9.036, 11.011], [0.359, 2.317, 11.588], [5.876, 3.805, 6.303], [1.588, 1.205, 13.721], [0.316, 7.506, 11.423], [6.5, 5.255, 11.089], [1.318, 3.432, 10.836], [10.291, 7.312, 8.026], [7.688, 7.738, 7.501], [4.943, 3.433, 7.614], [5.653, 2.631, 16.075], [8.811, 6.591, 7.833], [9.366, 3.856, 6.56], [3.839, 0.305, 6.259], [3.856, 8.491, 10.932], [5.399, 0.698, 6.655], [2.843, 3.029, 11.209], [7.035, 5.434, 13.77], [8.375, 4.63, 17.38], [0.294, 8.028, 15.4], [10.395, 6.042, 11.984], [7.54, 4.914, 12.314], [5.242, 8.067, 8.713], [7.623, 3.216, 9.989], [3.256, 9.126, 19.102], [3.756, 8.474, 9.284], [8.5, 3.417, 5.171], [6.584, 8.789, 8.09], [6.32, 9.098, 11.503], [10.321, 6.124, 13.584], [1.533, 9.385, 7.11], [3.312, 3.668, 7.403], [7.314, 9.8, 9.139], [7.486, 0.93, 11.244], [0.505, 9.265, 9.503], [5.182, 1.82, 7.846], [0.292, 1.146, 12.76], [7.696, 3.307, 12.518], [7.032, 2.462, 11.296], [1.046, 8.33, 8.289], [0.418, 10.206, 12.013], [8.5, 9.664, 23.295], [5.002, 0.599, 24.822], [4.881, 4.209, 21.211], [1.498, 0.175, 19.427], [1.517, 9.443, 21.101], [5.151, 5.393, 19.43], [6.744, 1.33, 18.948], [4.943, 9.431, 21.116], [10.333, 2.752, 20.624], [10.248, 5.532, 23.013], [1.496, 4.413, 23.299], [3.25, 0.276, 23.01], [3.249, 5.523, 23.004], [10.047, 6.823, 18.903], [10.25, 0.281, 23.002], [4.062, 4.836, 15.418], [1.401, 5.622, 19.238], [6.75, 6.999, 24.395], [1.498, 0.598, 24.823], [1.572, 4.185, 20.904], [5.054, 0.164, 19.426], [1.496, 3.04, 24.773], [6.832, 4.158, 19.532], [10.108, 9.517, 19.242], [4.995, 3.041, 24.777], [8.451, 5.38, 19.479], [3.248, 2.997, 22.817], [3.914, 3.715, 18.987], [6.887, 2.589, 20.702], [8.497, 5.852, 24.829], [1.732, 7.17, 17.715], [1.34, 9.792, 17.453], [1.505, 1.638, 20.916], [6.149, 9.009, 15.37], [10.249, 8.254, 22.816], [6.749, 8.253, 22.812], [6.848, 8.052, 20.741], [10.25, 7.002, 24.401], [4.999, 5.85, 24.818], [5.15, 6.921, 20.889], [10.25, 3.005, 22.815], [8.686, 4.115, 21.167], [3.25, 6.996, 24.392], [3.249, 8.249, 22.808], [10.251, 1.748, 24.397], [6.751, 0.28, 23.005], [6.75, 1.746, 24.4], [3.331, 2.757, 20.671], [8.644, 1.574, 20.54], [8.501, 0.598, 24.823], [1.499, 9.663, 23.294], [3.25, 1.746, 24.401], [10.121, 8.123, 20.746], [10.198, 4.205, 19.057], [8.499, 8.293, 24.768], [3.275, 7.848, 20.757], [4.999, 8.291, 24.766], [8.501, 3.04, 24.771], [4.999, 4.408, 23.298], [6.75, 5.528, 23.007], [8.5, 4.415, 23.3], [1.932, 3.791, 14.246], [4.727, 7.344, 17.688], [8.513, 6.809, 20.961], [1.502, 8.292, 24.767], [5.001, 9.662, 23.294], [5.082, 1.624, 20.898], [8.614, 0.468, 18.536], [1.502, 5.851, 24.824], [3.265, 1.198, 19.134], [6.744, 3.001, 22.82], [10.458, 1.528, 18.812], [6.932, 6.732, 18.945], [3.911, 3.524, 16.981], [7.038, 7.608, 14.079], [3.167, 8.532, 17.08], [0.007, 5.617, 16.085], [5.536, 4.807, 17.431], [8.492, 9.08, 17.31], [8.353, 3.222, 15.182], [8.463, 9.332, 21.258], [6.517, 8.274, 17.379], [7.005, 6.697, 15.925], [10.313, 3.743, 16.918], [3.269, 6.161, 19.56], [1.338, 6.962, 20.825], [2.934, 1.977, 15.927], [1.819, 4.245, 17.581], [6.709, 9.322, 19.174], [5.289, 0.523, 15.127], [8.799, 1.137, 16.587], [5.073, 10.073, 17.307], [3.912, 4.764, 12.79], [6.848, 4.451, 15.977], [9.571, 1.278, 13.829], [10.397, 8.322, 17.391]]}, "structure_after_r2SCAN": {"cell_angstrom": [10.5, 10.5, 30.0], "elements": "O O Si O Si Si Si O O O O Si O O O O O O O Si O Si O Si O Si Si O O Si O Si O O O O O Si O O Si O Si Si O O Si O O O O Si Si O O O Si O Si O O O O O O O O Si O Si Si O Hf O O Hf O Hf O O Hf O Hf O O O O O Hf Hf O O Hf O O O O Hf O O Hf O O O O O O O Hf Hf O O O O Hf O Hf O Hf Hf O O Hf Hf Hf O O Hf O O Hf O Hf O O O O Hf O Hf O O O O O Zr Po Po O O O O O Zr O Po O O O O O Po O O O Zr O Zr", "tags": "011100011011011010010101011011011011110001000101111110110001100010011101221111111222212112211211212112111122122121222221122211212222211122112121111111111111111111111111", "positions_angstrom": [[1.367, 3.552, 9.202], [1.123, 4.801, 11.462], [7.042, 4.636, 9.592], [5.594, 2.516, 11.092], [2.68, 0.043, 7.407], [1.785, 3.06, 7.705], [7.221, 2.867, 6.09], [4.522, 9.94, 13.22], [8.895, 9.001, 11.112], [1.906, 1.447, 7.638], [5.357, 7.405, 13.051], [3.005, 2.206, 14.218], [5.672, 4.278, 8.794], [9.086, 5.392, 11.67], [2.557, 6.34, 13.841], [3.459, 10.0, 8.753], [4.359, 2.248, 13.294], [0.466, 3.497, 6.78], [2.461, 7.602, 8.732], [3.431, 4.98, 13.858], [6.526, 1.433, 5.689], [1.146, 6.661, 14.598], [8.234, 2.994, 7.442], [7.567, 9.833, 10.729], [9.153, 5.465, 6.713], [4.355, 3.127, 11.92], [9.063, 1.682, 15.034], [6.089, 9.77, 6.923], [7.77, 0.808, 14.581], [4.896, 8.796, 12.214], [8.081, 5.749, 9.031], [10.514, 8.937, 11.009], [0.623, 2.167, 11.528], [5.876, 3.805, 6.303], [2.058, 1.106, 13.559], [0.4, 7.376, 11.267], [6.645, 5.19, 11.083], [1.497, 3.351, 10.812], [10.291, 7.312, 8.026], [7.688, 7.738, 7.501], [4.943, 3.433, 7.614], [6.21, 2.743, 15.832], [8.811, 6.591, 7.833], [9.366, 3.856, 6.56], [3.839, 0.305, 6.259], [3.904, 8.459, 10.917], [5.399, 0.698, 6.655], [3.042, 2.914, 11.018], [7.276, 5.384, 13.685], [9.182, 4.873, 17.086], [1.011, 8.174, 15.078], [10.577, 5.935, 11.951], [7.71, 4.777, 12.254], [5.242, 8.067, 8.713], [7.796, 3.22, 9.902], [4.088, 9.395, 18.781], [3.756, 8.474, 9.284], [8.5, 3.417, 5.171], [6.584, 8.789, 8.09], [6.39, 9.12, 11.532], [10.499, 6.23, 13.535], [1.533, 9.385, 7.11], [3.312, 3.668, 7.403], [7.314, 9.8, 9.139], [7.745, 0.867, 11.176], [0.505, 9.265, 9.503], [5.182, 1.82, 7.846], [0.686, 1.017, 12.712], [7.727, 3.165, 12.46], [7.212, 2.365, 11.143], [1.046, 8.33, 8.289], [0.594, 10.042, 12.031], [9.35, 9.981, 22.952], [5.852, 0.917, 24.479], [5.786, 4.473, 20.858], [2.322, 0.456, 19.072], [2.362, 9.74, 20.75], [5.942, 5.732, 19.012], [7.49, 1.67, 18.706], [5.812, 9.717, 20.765], [11.151, 3.025, 20.331], [11.097, 5.849, 22.67], [2.345, 4.73, 22.956], [4.1, 0.593, 22.667], [4.098, 5.841, 22.661], [10.887, 7.066, 18.601], [11.1, 0.598, 22.659], [4.377, 4.94, 15.134], [2.209, 5.868, 18.95], [7.6, 7.317, 24.052], [2.348, 0.915, 24.48], [2.368, 4.479, 20.599], [5.864, 0.475, 19.116], [2.345, 3.358, 24.43], [7.62, 4.493, 19.126], [10.946, 9.754, 18.888], [5.844, 3.359, 24.434], [9.268, 5.674, 19.168], [4.097, 3.315, 22.474], [4.68, 4.035, 18.7], [7.602, 2.982, 20.384], [9.347, 6.169, 24.486], [2.576, 7.334, 17.369], [2.204, 9.984, 17.115], [2.351, 1.923, 20.582], [6.584, 8.988, 15.086], [11.098, 8.572, 22.473], [7.598, 8.57, 22.469], [7.67, 8.369, 20.39], [11.099, 7.319, 24.058], [5.849, 6.168, 24.475], [5.998, 7.215, 20.52], [11.1, 3.322, 22.472], [9.473, 4.426, 20.832], [4.1, 7.314, 24.048], [4.099, 8.567, 22.465], [11.1, 2.066, 24.054], [7.6, 0.598, 22.662], [7.6, 2.064, 24.057], [4.145, 3.04, 20.359], [9.407, 1.915, 20.245], [9.35, 0.916, 24.48], [2.349, 9.981, 22.951], [4.099, 2.064, 24.058], [10.953, 8.395, 20.418], [10.972, 4.451, 18.759], [9.348, 8.611, 24.425], [4.106, 8.129, 20.44], [5.848, 8.609, 24.423], [9.351, 3.357, 24.427], [5.848, 4.726, 22.955], [7.6, 5.845, 22.664], [9.349, 4.733, 22.957], [2.335, 3.708, 14.049], [5.591, 7.598, 17.553], [9.324, 7.13, 20.641], [2.351, 8.609, 24.424], [5.85, 9.98, 22.951], [5.846, 1.898, 20.612], [9.345, 0.689, 18.504], [2.351, 6.168, 24.481], [4.09, 1.503, 18.752], [7.594, 3.319, 22.476], [11.266, 1.779, 18.568], [7.799, 7.037, 18.582], [4.509, 3.692, 16.715], [7.273, 7.614, 13.756], [3.983, 8.673, 16.81], [0.85, 5.757, 15.911], [6.142, 5.037, 17.011], [9.312, 9.164, 16.918], [8.949, 3.298, 14.984], [9.3, 9.688, 20.86], [7.392, 8.488, 17.007], [7.771, 6.831, 15.621], [11.067, 3.913, 16.701], [4.06, 6.429, 19.296], [2.156, 7.251, 20.5], [3.523, 2.014, 15.723], [2.531, 4.335, 17.354], [7.593, 9.664, 18.798], [5.825, 0.777, 15.06], [9.489, 1.368, 16.581], [5.896, 10.408, 16.979], [4.245, 4.663, 12.47], [7.617, 4.664, 15.771], [10.08, 1.236, 13.848], [11.221, 8.552, 17.056]]}, "run_times": ["melt and quench of 2 cells with the learned potential PET-MAD, 64 runs (168 atoms): 2,238 to 5,325 s each on 4 vCPUs (AMD EPYC, Intel Xeon).", "r²SCAN relaxation, 127 runs (168 atoms): 553 to 5,381 s each on 16 vCPUs (AMD EPYC, Intel Xeon).", "HSE06 single point, 4 runs (168 atoms): 785 to 1,457 s each on 16 vCPUs (AMD EPYC, Intel Xeon)."]}